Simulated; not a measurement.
{"formula": "CsScF4", "space_group": "Pmmn", "property": "relaxed structure and formation energy", "method": {"name": "r²SCAN", "program": "dft", "known_error": "On oxides and halides in our tests, it missed measured formation enthalpies by 0.07 eV per atom and volumes by 1% on average. Its competing phases and elements may have used any of our builds. Put on one zero, their energies agreed within 0.13 meV per atom in nine of ten, but about one magnetic run in fifty ended in another state."}, "notes": ["A learned potential took the relaxation's first steps, and DFT finished it. No distortion of lower symmetry was looked for, except any that an order of spins or orbitals brings, so the crystal may be unstable against one.", "The hull is built from a list of measured and predicted phases of these elements, in the same method. Most of those were relaxed by a learned potential and then loosely by DFT, which in a few left the potential's cell as it was.", "In our tests the cohesive energies of 22 transition metals missed by 0.4 eV per atom on average, and a compound carries its elements' errors in proportion.", "A label such as Cs1 counts that element's sites, in the structure's order.", "The formation energy is relative to bcc Cs, hcp Sc (ferromagnetic in r²SCAN, unlike the real metal; the moments lower that metal by about 40 meV per Sc atom) and F₂ molecules.", "The gap of a halide in r²SCAN is typically 25 to 35% too narrow, by our tests."], "structure": {"origin_choice": 2, "cell": {"a": 7.953, "b": 7.978, "c": 6.738}, "sites": [["Cs", "2a", 0.25, 0.25, 0.4617], ["Cs", "2b", 0.25, 0.75, 0.4871], ["Sc", "4c", 0, 0, 0], ["F", "4e", 0.25, 0.5483, 0.0436], ["F", "4f", 0.0454, 0.25, 0.0374], ["F", "8g", 0.0316, 0.0188, 0.711]], "relaxed_in": "r²SCAN", "before_relaxation": {"source": "a guess, made by putting other elements into another crystal's structure, and relaxing or resizing it with learned potentials", "space_group": "Pmmn", "origin_choice": 2, "cell": {"a": 7.962, "b": 7.985, "c": 6.718}, "sites": [["Cs", "2a", 0.25, 0.25, 0.4659], ["Cs", "2b", 0.25, 0.75, 0.4924], ["Sc", "4c", 0, 0, 0], ["F", "4e", 0.25, 0.5482, 0.0408], ["F", "4f", 0.045, 0.25, 0.0388], ["F", "8g", 0.0297, 0.0202, 0.7105]]}}, "values": {"formation_energy_eV_per_atom": -3.9, "energy_above_hull_meV_per_atom": 0, "cohesive_energy_eV_per_atom": 5.27, "band_gap_eV": 6.79, "gap_is_direct": true, "least_direct_gap_eV": 6.79, "density_g_per_cm3": 3.94, "volume_Å3_per_atom": 17.81, "magnetic_order": "none", "dimensions_of_bonding": 3, "is_polar": false, "nearest_neighbours_Å": {"Sc–F": 1.97, "Cs–F": 3.04}, "neighbours": {"Cs1": "10 F (4 at 3.04, 2 at 3.29 and 4 at 3.31 Å) [2 more F at 3.69 Å]", "Cs2": "10 F (4 at 3.15, 4 at 3.19 and 2 at 3.39 Å) [4 more F at 3.97 to 4.08 Å]", "Sc": "6 F (2 at 1.97, 2 at 2.04 and 2 at 2.05 Å) [ScF₆ octahedron]", "F1": "2 Sc at 2.05 Å (153° apart) and 1 Cs at 3.39 Å", "F2": "2 Sc at 2.04 Å (155° apart) and 1 Cs at 3.29 Å", "F3": "1 Sc at 1.97 Å and 4 Cs at 3.04 to 3.31 Å"}, "shortest_distances_of_other_pairs_Å": {"Sc–Sc": 3.98, "Cs–Cs": 3.99}, "lowest_mixture_of_other_formulas": [{"formula": "Cs2ScF5", "space_group": "Pnma", "share_of_atoms": 0.533, "formation_energy_eV_per_atom": -3.702, "structure_is_by_analogy": true}, {"formula": "CsSc3F10", "space_group": "Pmma", "share_of_atoms": 0.467, "formation_energy_eV_per_atom": -4.124, "structure_is_from": "the Materials Project"}], "energy_above_that_mixture_meV_per_atom": -1}, "notes_on_the_results": {"notes": ["Through its 6 F, Sc shares corners with 4 Sc (Sc–F–Sc 153 to 155°). That count leaves out Cs.", "Another structure of this formula, one built by analogy with a form of RbScF₄, in space group Cmcm, lies 10 meV per atom above the crystal.", "The relaxed crystal is itself among the listed phases, one built by analogy with a form of CsVF₄.", "No moments survive from a start with parallel spins.", "The band gap is direct, at Γ."]}, "run_times": {"relaxation_and_ground_state": ["The learned potential PET-MAD, first guess at the structure, which DFT may not use (24 atoms): 7 s on 4 vCPUs (Intel Xeon).", "r²SCAN single point (24 atoms, 24 k-points, spin-polarised): 20 s on 4 vCPUs (Intel Xeon).", "r²SCAN single point (24 atoms, 96 k-points): 15 s on 16 vCPUs (Intel Xeon).", "r²SCAN relaxation (24 atoms, 24 k-points, 5 steps): 11 s on 16 vCPUs (Intel Xeon).", "r²SCAN single point with band energies (24 atoms, 24 k-points, bands at 35 k-points): 12 s on 16 vCPUs (Intel Xeon).", "r²SCAN single point with band energies (24 atoms, 24 k-points, bands at 4 k-points): 28 s on 4 vCPUs (Intel Xeon).", "Together these used 14 vCPU-minutes."]}}